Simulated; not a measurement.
{"formula": "TlBa2LaSe4", "space_group": "P2/m", "property": "spin–orbit splittings at the band edges", "method": {"name": "r²SCAN with spin–orbit coupling", "program": "dft", "known_error": "In our tests on 11 semiconductors with no atom heavier than tellurium, r²SCAN's split-off energies were typically 5% under the measured ones (in Carrier and Wei, arXiv:cond-mat/0403409), while its gaps are usually too narrow, and its spin splittings have had only one test against measurement (Sakano et al., arXiv:1205.3005)."}, "notes": ["The bands, and so the gap, were made self-consistent with spin–orbit coupling, with no atom moved.", "The crystal has an inversion, which with time reversal keeps every level twofold, so no band's spins are split.", "Coordinates of k are in the reciprocal axes of the conventional cell.", "The remaining notes are on the crystal's structure and ground state.", "Without spin–orbit coupling, a narrow gap in r²SCAN+rVV10 of a compound of Sb, Te, Hg or Tl can be too wide as well as too narrow."], "values": {"r²SCAN_gap_without_the_coupling_eV": 0.9, "r²SCAN_gap_with_the_coupling_eV": 0.87, "valence_top_at": "zone-boundary point k = (0, 0, 0.5)", "conduction_bottom_at": "Γ", "valence_spin_splitting_meV": 0, "valence_spin_splitting_coefficient_α_eV_Å": 0, "conduction_spin_splitting_meV": 0, "conduction_spin_splitting_coefficient_α_eV_Å": 0}, "structure": {"cell": {"a": 7.742, "b": 4.558, "c": 8.007, "beta": 108.89}, "sites": [["Tl", "1a", 0, 0, 0], ["Ba", "1e", 0.5, 0.5, 0], ["Ba", "1g", 0.5, 0, 0.5], ["La", "1f", 0, 0.5, 0.5], ["Se", "2m", 0.2314, 0, 0.7302], ["Se", "2n", 0.2399, 0.5, 0.2691]], "relaxed_in": "r²SCAN+rVV10", "starting_structure": "a calculated one from the Alexandria database"}, "ground_state": {"method": "r²SCAN+rVV10", "program": "dft", "energy_above_hull_meV_per_atom": 56, "magnetic_order": "none"}, "notes_on_the_results": {"notes": ["Without the coupling, neither edge is a threefold level that lies clear of the other bands, so no split-off energy is given."]}, "run_times": {"this_property": ["r²SCAN single point, 2 runs (8 atoms): 10 s (36 k-points) and 29 s (144 k-points) on 4 vCPUs (Intel Xeon).", "r²SCAN single point with band energies, 2 runs (8 atoms, 36 k-points): 14 s (bands at 32 k-points) and 24 s (bands at 97 k-points) on 4 vCPUs (Intel Xeon).", "r²SCAN+SOC single point with band energies (8 atoms, 36 k-points, with a search for the band edges over many further k-points): 14 s on 16 vCPUs (Intel Xeon).", "Together these used 8.9 vCPU-minutes."]}}